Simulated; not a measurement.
{"formula": "Ca2Rh2ZnSn3", "space_group": "Cm", "property": "electric field gradients and quadrupole couplings", "method": {"name": "r²SCAN", "program": "dft", "known_error": "In our tests on 74 crystals, 83 quadrupole couplings of various elements lay typically 10% from the measured ones, and within 25% four times in five, though small ones can be far off."}, "notes": ["The gradients are for atoms at rest. Vzz is the tensor's principal value of largest size. A coupling is the size of eQVzz/h, for the isotope's tabulated quadrupole moment Q (Stone, IAEA, INDC(NDS)-0833, 2021). A site's number counts its element's sites in the structure's order.", "Spin–orbit coupling is left out, which can move the gradients at and beside Sn. In our tests it moved some heavy elements' by next to nothing, and Bi's in Bi₂Se₃ by over half."], "caution": "Some of these results are doubtful; see the notes after them.", "values": {"sites": {"Ca1": {"Vzz_1e21_V_per_m2": -2.81, "asymmetry": 0.82, "isotope": "43Ca", "quadrupole_coupling_size_MHz": 2.77, "highest_NQR_line_MHz": 0.551}, "Ca2": {"Vzz_1e21_V_per_m2": 2.81, "asymmetry": 0.98, "isotope": "43Ca", "quadrupole_coupling_size_MHz": 2.77, "highest_NQR_line_MHz": 0.533}, "Rh1": {"Vzz_1e21_V_per_m2": 3.36, "asymmetry": 0.99}, "Rh2": {"Vzz_1e21_V_per_m2": -4.14, "asymmetry": 0.34}, "Zn": {"Vzz_1e21_V_per_m2": 4.99, "asymmetry": 0.1, "Vzz_axis": "at 69° to its shortest bond (to Rh)", "isotope": "67Zn", "quadrupole_coupling_size_MHz": 14.7, "highest_NQR_line_MHz": 4.41}, "Sn1": {"Vzz_1e21_V_per_m2": 9.02, "asymmetry": 0.66}, "Sn2": {"Vzz_1e21_V_per_m2": 14.2, "asymmetry": 0.32}, "Sn3": {"Vzz_1e21_V_per_m2": 16.8, "asymmetry": 0.14}}}, "structure": {"cell": {"a": 10.615, "b": 4.348, "c": 7.419, "beta": 90.29}, "sites": [["Ca", "2a", 0, 0, 0], ["Ca", "2a", 0.1317, 0, 0.4781], ["Rh", "2a", 0.2738, 0, 0.9919], ["Rh", "2a", 0.851, 0, 0.4953], ["Zn", "2a", 0.7232, 0, 0.1881], ["Sn", "2a", 0.4141, 0, 0.2899], ["Sn", "2a", 0.4175, 0, 0.6937], ["Sn", "2a", 0.708, 0, 0.8]], "relaxed_in": "r²SCAN", "starting_structure": "a calculated one from the Open Quantum Materials Database"}, "ground_state": {"method": "r²SCAN", "program": "dft", "energy_above_hull_meV_per_atom": 24, "magnetic_order": "none"}, "notes_on_the_results": {"notes": ["At Ca1, Ca2, Rh1, Rh2, Sn1, Sn2 and Sn3, a coarser mesh of k-points may change the gradient by up to a quarter, or by 0.04 × 10²¹ V/m² where it is small.", "Where the asymmetry is near 1, Vzz's sign and axis say little."]}, "run_times": {"this_property": ["r²SCAN single point with electric field gradients, 2 runs (8 atoms): 28 s (1,080 k-points) and 58 s (2,304 k-points) on 16 vCPUs (AMD EPYC)."]}}